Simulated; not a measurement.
{"series": "On surfaces of GaF₃, a metal atom takes 2 Br in exchange for the surface's halide", "what_changes": "the face or the site", "about": "These values are gathered from the members' own records, and the series may have further members that aren't given here. A pair of members is compared in the methods that have both. The methods disagree on it if two put it in opposite orders, each by more than any stated margin, and it's otherwise too close to tell if one is within that margin. Signs are counted likewise. A percentage is null where the mean size is within the margin. Agreement between methods doesn't show that they're right.", "quantities": [{"quantity": "the energy to take up the last ligand from its acid, in eV", "methods_and_checks": ["A model of a step in thermal atomic layer etching. Materials and reagents are varied systematically, so this pair needn't be a known or workable etch. Each value is the energy of its equation's right side less the left, so a large positive one is a very unfavourable step. What isn't in square brackets is a gas. Each gas is the one written molecule, though some would condense or form dimers, as those of Al and Ga do strongly. Plane-wave PAW DFT, with no zero-point terms. Learned potentials proposed the structures, r²SCAN+rVV10 converged them, and any other method is a single point on those. RPBE has no dispersion term, so can put a state that dispersion binds, as it does a large adsorbed molecule, far too high. This sort missed our check against the temperatures at which chlorosilanes and TiCl₄ begin to etch fluoride powders, which tests only an order. Over 17 cases, the energy of an atom's whole removal from one flat face in r²SCAN+rVV10 put 28 of 38 like pairs (74%) in the measured order, where the mark was 75% and chance gives 50%. Those cases rest on seven slabs, and no other ligand or sort of surface was tested. With two or more ligands on the atom, one search alone can miss a far lower form. "], "members": [{"member": "GaF₃(01-12) at its fivefold site", "note": "[Ga with 1 Br] + HBr → [Ga with 2 Br] + HF. By a learned potential, the surface with 2 Br on its Ga atom and 2 F fewer is metastable by about 0.8 eV.", "r²SCAN+rVV10": 0.16, "HSE06-D3(BJ)": 0.12, "rev-vdW-DF2": 0.14, "RPBE": 0.56, "ωB97M-V": 0.17}, {"member": "GaF₃(01-12) at its sixfold site", "note": "[Ga with 1 Br] + HBr → [Ga with 2 Br] + HF. By a learned potential, the surface with 2 Br on its Ga atom and 2 F fewer is metastable by about 0.5 eV.", "r²SCAN+rVV10": -0.01, "HSE06-D3(BJ)": -0.09, "rev-vdW-DF2": -0.04, "RPBE": 0.38, "ωB97M-V": 0.02}, {"member": "GaF₃(01-12) with one added GaF₃ unit", "note": "[Ga with 1 Br] + HBr → [Ga with 2 Br] + HF.", "r²SCAN+rVV10": -0.28, "HSE06-D3(BJ)": -0.45, "rev-vdW-DF2": -0.37, "RPBE": -0.2, "ωB97M-V": -0.3}], "agreement": {"margin": 0.03, "all methods but RPBE": {"on_each_member's_sign": {"agree": 2, "disagree": 0, "too_close_to_tell": 1}, "on_each_pair's_order": {"agree": 3, "disagree": 0}}, "all methods": {"on_each_member's_sign": {"agree": 2, "disagree": 1}, "on_each_pair's_order": {"agree": 3, "disagree": 0}}, "HSE06-D3(BJ) against r²SCAN+rVV10": {"on_each_member's_sign": {"agree": 2, "disagree": 0, "too_close_to_tell": 1}, "on_each_pair's_order": {"agree": 3, "disagree": 0}, "mean_difference": -0.0967, "mean_absolute_difference_as_percent_of_the_mean_size": 64.4, "mean_absolute_difference_in_changes_between_members_as_percent_of_their_mean_size": 29.5}, "rev-vdW-DF2 against r²SCAN+rVV10": {"on_each_member's_sign": {"agree": 2, "disagree": 0, "too_close_to_tell": 1}, "on_each_pair's_order": {"agree": 3, "disagree": 0}, "mean_difference": -0.0467, "mean_absolute_difference_as_percent_of_the_mean_size": 31.1, "mean_absolute_difference_in_changes_between_members_as_percent_of_their_mean_size": 15.9}, "ωB97M-V against r²SCAN+rVV10": {"on_each_member's_sign": {"agree": 2, "disagree": 0, "too_close_to_tell": 1}, "on_each_pair's_order": {"agree": 3, "disagree": 0}, "mean_difference": 0.00667, "mean_absolute_difference_as_percent_of_the_mean_size": 13.3, "mean_absolute_difference_in_changes_between_members_as_percent_of_their_mean_size": 11.4}, "RPBE against r²SCAN+rVV10": {"on_each_member's_sign": {"agree": 2, "disagree": 0, "too_close_to_tell": 1}, "on_each_pair's_order": {"agree": 3, "disagree": 0}, "mean_difference": 0.29, "mean_absolute_difference_as_percent_of_the_mean_size": 193.3, "mean_absolute_difference_in_changes_between_members_as_percent_of_their_mean_size": 72.7}}}, {"quantity": "the energy for the atom to leave with its ligands, in eV", "methods_and_checks": ["A model of a step in thermal atomic layer etching. Materials and reagents are varied systematically, so this pair needn't be a known or workable etch. Each value is the energy of its equation's right side less the left, so a large positive one is a very unfavourable step. What isn't in square brackets is a gas. Each gas is the one written molecule, though some would condense or form dimers, as those of Al and Ga do strongly. Plane-wave PAW DFT, with no zero-point terms. Learned potentials proposed the structures, r²SCAN+rVV10 converged them, and any other method is a single point on those. RPBE has no dispersion term, so can put a state that dispersion binds, as it does a large adsorbed molecule, far too high. This sort missed our check against the temperatures at which chlorosilanes and TiCl₄ begin to etch fluoride powders, which tests only an order. Over 17 cases, the energy of an atom's whole removal from one flat face in r²SCAN+rVV10 put 28 of 38 like pairs (74%) in the measured order, where the mark was 75% and chance gives 50%. Those cases rest on seven slabs, and no other ligand or sort of surface was tested. With two or more ligands on the atom, one search alone can miss a far lower form. "], "members": [{"member": "GaF₃(01-12) at its fivefold site", "note": "[Ga with 2 Br] → [vacancy] + GaFBr₂. By a learned potential, the surface with 2 Br on its Ga atom and 2 F fewer is metastable by about 0.8 eV. In r²SCAN+rVV10 the vacancy can heal by 1.1 eV.", "r²SCAN+rVV10": 3.75, "HSE06-D3(BJ)": 3.2, "rev-vdW-DF2": 2.79, "RPBE": 0.66, "ωB97M-V": 3.54}, {"member": "GaF₃(01-12) at its sixfold site", "note": "[Ga with 2 Br] → [vacancy] + GaFBr₂. By a learned potential, the surface with 2 Br on its Ga atom and 2 F fewer is metastable by about 0.5 eV. In r²SCAN+rVV10 the vacancy can heal by 1.0 eV.", "r²SCAN+rVV10": 3.92, "HSE06-D3(BJ)": 3.42, "rev-vdW-DF2": 2.97, "RPBE": 0.84, "ωB97M-V": 3.64}, {"member": "GaF₃(01-12) with one added GaF₃ unit", "note": "[Ga with 2 Br] → [vacancy] + GaFBr₂.", "r²SCAN+rVV10": 2.62, "HSE06-D3(BJ)": 2.27, "rev-vdW-DF2": 1.94, "RPBE": 0.57, "ωB97M-V": 2.49}], "agreement": {"margin": 0.03, "all methods but RPBE": {"on_each_member's_sign": {"agree": 3, "disagree": 0}, "on_each_pair's_order": {"agree": 3, "disagree": 0}}, "all methods": {"on_each_member's_sign": {"agree": 3, "disagree": 0}, "on_each_pair's_order": {"agree": 3, "disagree": 0}}, "HSE06-D3(BJ) against r²SCAN+rVV10": {"on_each_member's_sign": {"agree": 3, "disagree": 0}, "on_each_pair's_order": {"agree": 3, "disagree": 0}, "mean_difference": -0.467, "mean_absolute_difference_as_percent_of_the_mean_size": 13.6, "mean_absolute_difference_in_changes_between_members_as_percent_of_their_mean_size": 15.4}, "rev-vdW-DF2 against r²SCAN+rVV10": {"on_each_member's_sign": {"agree": 3, "disagree": 0}, "on_each_pair's_order": {"agree": 3, "disagree": 0}, "mean_difference": -0.863, "mean_absolute_difference_as_percent_of_the_mean_size": 25.2, "mean_absolute_difference_in_changes_between_members_as_percent_of_their_mean_size": 21.5}, "ωB97M-V against r²SCAN+rVV10": {"on_each_member's_sign": {"agree": 3, "disagree": 0}, "on_each_pair's_order": {"agree": 3, "disagree": 0}, "mean_difference": -0.207, "mean_absolute_difference_as_percent_of_the_mean_size": 6.0, "mean_absolute_difference_in_changes_between_members_as_percent_of_their_mean_size": 11.5}, "RPBE against r²SCAN+rVV10": {"on_each_member's_sign": {"agree": 3, "disagree": 0}, "on_each_pair's_order": {"agree": 3, "disagree": 0}, "mean_difference": -2.74, "mean_absolute_difference_as_percent_of_the_mean_size": 79.9, "mean_absolute_difference_in_changes_between_members_as_percent_of_their_mean_size": 80.0}}}, {"quantity": "the energy of the whole removal from this site, in eV", "methods_and_checks": ["A model of a step in thermal atomic layer etching. Materials and reagents are varied systematically, so this pair needn't be a known or workable etch. Each value is the energy of its equation's right side less the left, so a large positive one is a very unfavourable step. What isn't in square brackets is a gas. Each gas is the one written molecule, though some would condense or form dimers, as those of Al and Ga do strongly. Plane-wave PAW DFT, with no zero-point terms. Learned potentials proposed the structures, r²SCAN+rVV10 converged them, and any other method is a single point on those. RPBE has no dispersion term, so can put a state that dispersion binds, as it does a large adsorbed molecule, far too high. This sort missed our check against the temperatures at which chlorosilanes and TiCl₄ begin to etch fluoride powders, which tests only an order. Over 17 cases, the energy of an atom's whole removal from one flat face in r²SCAN+rVV10 put 28 of 38 like pairs (74%) in the measured order, where the mark was 75% and chance gives 50%. Those cases rest on seven slabs, and no other ligand or sort of surface was tested. With two or more ligands on the atom, one search alone can miss a far lower form. "], "members": [{"member": "GaF₃(01-12) at its fivefold site", "note": "[surface] + 2 HBr → [vacancy] + GaFBr₂ + 2 HF. In r²SCAN+rVV10 the vacancy can heal by 1.1 eV.", "r²SCAN+rVV10": 3.67, "HSE06-D3(BJ)": 3.0, "rev-vdW-DF2": 2.67, "RPBE": 1.23, "ωB97M-V": 3.45}, {"member": "GaF₃(01-12) at its sixfold site", "note": "[surface] + 2 HBr → [vacancy] + GaFBr₂ + 2 HF. In r²SCAN+rVV10 the vacancy can heal by 1.0 eV.", "r²SCAN+rVV10": 3.58, "HSE06-D3(BJ)": 2.88, "rev-vdW-DF2": 2.57, "RPBE": 1.01, "ωB97M-V": 3.29}, {"member": "GaF₃(01-12) with one added GaF₃ unit", "note": "[surface] + 2 HBr → [vacancy] + GaFBr₂ + 2 HF.", "r²SCAN+rVV10": 1.91, "HSE06-D3(BJ)": 1.25, "rev-vdW-DF2": 1.1, "RPBE": -0.11, "ωB97M-V": 1.7}], "agreement": {"margin": 0.03, "all methods but RPBE": {"on_each_member's_sign": {"agree": 3, "disagree": 0}, "on_each_pair's_order": {"agree": 3, "disagree": 0}}, "all methods": {"on_each_member's_sign": {"agree": 2, "disagree": 1}, "on_each_pair's_order": {"agree": 3, "disagree": 0}}, "HSE06-D3(BJ) against r²SCAN+rVV10": {"on_each_member's_sign": {"agree": 3, "disagree": 0}, "on_each_pair's_order": {"agree": 3, "disagree": 0}, "mean_difference": -0.677, "mean_absolute_difference_as_percent_of_the_mean_size": 22.2, "mean_absolute_difference_in_changes_between_members_as_percent_of_their_mean_size": 2.3}, "rev-vdW-DF2 against r²SCAN+rVV10": {"on_each_member's_sign": {"agree": 3, "disagree": 0}, "on_each_pair's_order": {"agree": 3, "disagree": 0}, "mean_difference": -0.94, "mean_absolute_difference_as_percent_of_the_mean_size": 30.8, "mean_absolute_difference_in_changes_between_members_as_percent_of_their_mean_size": 11.4}, "ωB97M-V against r²SCAN+rVV10": {"on_each_member's_sign": {"agree": 3, "disagree": 0}, "on_each_pair's_order": {"agree": 3, "disagree": 0}, "mean_difference": -0.24, "mean_absolute_difference_as_percent_of_the_mean_size": 7.9, "mean_absolute_difference_in_changes_between_members_as_percent_of_their_mean_size": 4.5}, "RPBE against r²SCAN+rVV10": {"on_each_member's_sign": {"agree": 2, "disagree": 1}, "on_each_pair's_order": {"agree": 3, "disagree": 0}, "mean_difference": -2.34, "mean_absolute_difference_as_percent_of_the_mean_size": 76.7, "mean_absolute_difference_in_changes_between_members_as_percent_of_their_mean_size": 31.3}}}, {"quantity": "the energy to take up the last ligand from another reagent, in eV", "methods_and_checks": ["A model of a step in thermal atomic layer etching. Materials and reagents are varied systematically, so this pair needn't be a known or workable etch. Each value is the energy of its equation's right side less the left, so a large positive one is a very unfavourable step. What isn't in square brackets is a gas. Each gas is the one written molecule, though some would condense or form dimers, as those of Al and Ga do strongly. Plane-wave PAW DFT, with no zero-point terms. Learned potentials proposed the structures, r²SCAN+rVV10 converged them, and any other method is a single point on those. RPBE has no dispersion term, so can put a state that dispersion binds, as it does a large adsorbed molecule, far too high. This sort missed our check against the temperatures at which chlorosilanes and TiCl₄ begin to etch fluoride powders, which tests only an order. Over 17 cases, the energy of an atom's whole removal from one flat face in r²SCAN+rVV10 put 28 of 38 like pairs (74%) in the measured order, where the mark was 75% and chance gives 50%. Those cases rest on seven slabs, and no other ligand or sort of surface was tested. With two or more ligands on the atom, one search alone can miss a far lower form. "], "members": [{"member": "GaF₃(01-12) at its fivefold site", "note": "[Ga with 1 Br] + SiBr₄ → [Ga with 2 Br] + SiFBr₃. By a learned potential, the surface with 2 Br on its Ga atom and 2 F fewer is metastable by about 0.8 eV.", "r²SCAN+rVV10": -0.39, "HSE06-D3(BJ)": -0.29, "rev-vdW-DF2": -0.34, "RPBE": 0.1, "ωB97M-V": -0.37}, {"member": "GaF₃(01-12) at its sixfold site", "note": "[Ga with 1 Br] + SiBr₄ → [Ga with 2 Br] + SiFBr₃. By a learned potential, the surface with 2 Br on its Ga atom and 2 F fewer is metastable by about 0.5 eV.", "r²SCAN+rVV10": -0.56, "HSE06-D3(BJ)": -0.5, "rev-vdW-DF2": -0.52, "RPBE": -0.08, "ωB97M-V": -0.51}, {"member": "GaF₃(01-12) with one added GaF₃ unit", "note": "[Ga with 1 Br] + SiBr₄ → [Ga with 2 Br] + SiFBr₃.", "r²SCAN+rVV10": -0.83, "HSE06-D3(BJ)": -0.85, "rev-vdW-DF2": -0.85, "RPBE": -0.66, "ωB97M-V": -0.83}], "agreement": {"margin": 0.03, "all methods but RPBE": {"on_each_member's_sign": {"agree": 3, "disagree": 0}, "on_each_pair's_order": {"agree": 3, "disagree": 0}}, "all methods": {"on_each_member's_sign": {"agree": 2, "disagree": 1}, "on_each_pair's_order": {"agree": 3, "disagree": 0}}, "HSE06-D3(BJ) against r²SCAN+rVV10": {"on_each_member's_sign": {"agree": 3, "disagree": 0}, "on_each_pair's_order": {"agree": 3, "disagree": 0}, "mean_difference": 0.0467, "mean_absolute_difference_as_percent_of_the_mean_size": 10.1, "mean_absolute_difference_in_changes_between_members_as_percent_of_their_mean_size": 27.3}, "rev-vdW-DF2 against r²SCAN+rVV10": {"on_each_member's_sign": {"agree": 3, "disagree": 0}, "on_each_pair's_order": {"agree": 3, "disagree": 0}, "mean_difference": 0.0233, "mean_absolute_difference_as_percent_of_the_mean_size": 6.2, "mean_absolute_difference_in_changes_between_members_as_percent_of_their_mean_size": 15.9}, "ωB97M-V against r²SCAN+rVV10": {"on_each_member's_sign": {"agree": 3, "disagree": 0}, "on_each_pair's_order": {"agree": 3, "disagree": 0}, "mean_difference": 0.0233, "mean_absolute_difference_as_percent_of_the_mean_size": 3.9, "mean_absolute_difference_in_changes_between_members_as_percent_of_their_mean_size": 11.4}, "RPBE against r²SCAN+rVV10": {"on_each_member's_sign": {"agree": 2, "disagree": 1}, "on_each_pair's_order": {"agree": 3, "disagree": 0}, "mean_difference": 0.38, "mean_absolute_difference_as_percent_of_the_mean_size": 64.0, "mean_absolute_difference_in_changes_between_members_as_percent_of_their_mean_size": 72.7}}}, {"quantity": "the energy of the whole removal from this site by that reagent, in eV", "methods_and_checks": ["A model of a step in thermal atomic layer etching. Materials and reagents are varied systematically, so this pair needn't be a known or workable etch. Each value is the energy of its equation's right side less the left, so a large positive one is a very unfavourable step. What isn't in square brackets is a gas. Each gas is the one written molecule, though some would condense or form dimers, as those of Al and Ga do strongly. Plane-wave PAW DFT, with no zero-point terms. Learned potentials proposed the structures, r²SCAN+rVV10 converged them, and any other method is a single point on those. RPBE has no dispersion term, so can put a state that dispersion binds, as it does a large adsorbed molecule, far too high. This sort missed our check against the temperatures at which chlorosilanes and TiCl₄ begin to etch fluoride powders, which tests only an order. Over 17 cases, the energy of an atom's whole removal from one flat face in r²SCAN+rVV10 put 28 of 38 like pairs (74%) in the measured order, where the mark was 75% and chance gives 50%. Those cases rest on seven slabs, and no other ligand or sort of surface was tested. With two or more ligands on the atom, one search alone can miss a far lower form. "], "members": [{"member": "GaF₃(01-12) at its fivefold site", "note": "[surface] + 2 SiBr₄ → [vacancy] + GaFBr₂ + 2 SiFBr₃. In r²SCAN+rVV10 the vacancy can heal by 1.1 eV.", "r²SCAN+rVV10": 2.57, "HSE06-D3(BJ)": 2.19, "rev-vdW-DF2": 1.71, "RPBE": 0.32, "ωB97M-V": 2.38}, {"member": "GaF₃(01-12) at its sixfold site", "note": "[surface] + 2 SiBr₄ → [vacancy] + GaFBr₂ + 2 SiFBr₃. In r²SCAN+rVV10 the vacancy can heal by 1.0 eV.", "r²SCAN+rVV10": 2.48, "HSE06-D3(BJ)": 2.07, "rev-vdW-DF2": 1.6, "RPBE": 0.09, "ωB97M-V": 2.22}, {"member": "GaF₃(01-12) with one added GaF₃ unit", "note": "[surface] + 2 SiBr₄ → [vacancy] + GaFBr₂ + 2 SiFBr₃.", "r²SCAN+rVV10": 0.82, "HSE06-D3(BJ)": 0.45, "rev-vdW-DF2": 0.14, "RPBE": -1.02, "ωB97M-V": 0.63}], "agreement": {"margin": 0.03, "all methods but RPBE": {"on_each_member's_sign": {"agree": 3, "disagree": 0}, "on_each_pair's_order": {"agree": 3, "disagree": 0}}, "all methods": {"on_each_member's_sign": {"agree": 2, "disagree": 1}, "on_each_pair's_order": {"agree": 3, "disagree": 0}}, "HSE06-D3(BJ) against r²SCAN+rVV10": {"on_each_member's_sign": {"agree": 3, "disagree": 0}, "on_each_pair's_order": {"agree": 3, "disagree": 0}, "mean_difference": -0.387, "mean_absolute_difference_as_percent_of_the_mean_size": 19.8, "mean_absolute_difference_in_changes_between_members_as_percent_of_their_mean_size": 2.3}, "rev-vdW-DF2 against r²SCAN+rVV10": {"on_each_member's_sign": {"agree": 3, "disagree": 0}, "on_each_pair's_order": {"agree": 3, "disagree": 0}, "mean_difference": -0.807, "mean_absolute_difference_as_percent_of_the_mean_size": 41.2, "mean_absolute_difference_in_changes_between_members_as_percent_of_their_mean_size": 11.4}, "ωB97M-V against r²SCAN+rVV10": {"on_each_member's_sign": {"agree": 3, "disagree": 0}, "on_each_pair's_order": {"agree": 3, "disagree": 0}, "mean_difference": -0.213, "mean_absolute_difference_as_percent_of_the_mean_size": 10.9, "mean_absolute_difference_in_changes_between_members_as_percent_of_their_mean_size": 4.0}, "RPBE against r²SCAN+rVV10": {"on_each_member's_sign": {"agree": 2, "disagree": 1}, "on_each_pair's_order": {"agree": 3, "disagree": 0}, "mean_difference": -2.16, "mean_absolute_difference_as_percent_of_the_mean_size": 110.4, "mean_absolute_difference_in_changes_between_members_as_percent_of_their_mean_size": 31.4}}}]}